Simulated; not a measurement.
{"formula": "Y2Rh3Ir", "space_group": "R-3m", "property": "orbital make-up of the electronic states", "method": {"name": "r²SCAN, with Löwdin's projections of the states", "program": "our DFT code", "known_error": "In our tests on 61 crystals, our DFT code and VASP agreed within 0.05 eV on a centre and 1 point on a share nine times in ten, but another choice of orbitals often changes a share by 10 to 60% of itself, and typically moves a centre by 0.1 eV, or by 0.3 for an early metal's d and 0.7 for a metal's p."}, "notes": ["Our DFT code projects the states on free atoms' orbitals, made orthogonal by Löwdin's method, and our own script averages over energy, so counts and shares are approximate.", "A shell's centre is the mean energy of the middle 80% of its filled states, over all its element's atoms, and its marks are the means around their 10% and 90% points. Its count includes its share of the bonds, so a formally empty shell has one too.", "Energies are from the Fermi level, and states are counted down to −12 eV, or −17 for Y 4d. A shell may have gaps between its marks, so its centre is a mean and needn't be a level. Weight in a distant band can pull a mark far out, and the centre too.", "Densities of states are of both spins, and are converged to about 5%, except beside narrow peaks and in dips. Those at the Fermi level are averaged over about 0.1 eV, so beside a steep edge they take in its tail.", "The rest of the states lies in shells that aren't named, such as most elements' outer s, or in no orbital, as between the atoms. Most metals' empty p shells aren't projected on, so their neighbours' counts and shares take in part of that weight.", "The d shell of Y is wide enough to take in part of the neighbours' states, so its weight in the filled states and at the Fermi level can be too high.", "These states are calculated without spin–orbit coupling, which would split Ir 5d."], "values": {"filled_shells": {"Y 4d": {"electrons_per_atom": 2.0, "centre_eV": -2.68, "lower_mark_eV": -4.7, "upper_mark_eV": -0.7}, "Rh 4d": {"electrons_per_atom": 8.3, "centre_eV": -2.65, "lower_mark_eV": -4.6, "upper_mark_eV": -0.7}, "Ir 5d": {"electrons_per_atom": 8.0, "centre_eV": -2.86, "lower_mark_eV": -4.7, "upper_mark_eV": -0.7}}, "states_at_the_fermi_level_per_eV_per_atom": 0.47, "mean_states_per_eV_per_atom_in_ranges_from_the_fermi_level": {"−1.5 to 0 eV": 1.14, "−0.3 to 0 eV": 0.71, "0 to 0.3 eV": 0.48, "0 to 1.5 eV": 0.64}, "shares_at_the_fermi_level_percent": {"Rh 4d": 49, "Y 4d": 22, "Ir 5d": 20, "the rest": 9}, "states_at_the_fermi_level_per_eV_per_atom_of_its_element": {"Y 4d": 0.31, "Rh 4d": 0.47, "Ir 5d": 0.56}}, "structure": {"cell": {"a": 5.301, "c": 13.041}, "sites": [["Y", "6c", 0, 0, 0.3746], ["Rh", "9d", 0.5, 0, 0.5], ["Ir", "3a", 0, 0, 0]], "relaxed_in": "r²SCAN", "starting_structure": "a calculated one from the Alexandria database"}, "ground_state": {"method": "r²SCAN", "program": "our DFT code", "energy_above_hull_meV_per_atom": 0, "magnetic_order": "none"}, "notes_on_the_results": {"notes": ["Within 1.5 eV of the Fermi level the density of states, per eV and atom and averaged over about 0.1 eV, is highest (1.90) at −1.05 eV. Within 1.5 eV of the Fermi level it is lowest (0.42) at the upper end of that range."]}, "run_times": {"this_property": ["Our DFT code, r²SCAN single point with density of states (6 atoms, 8×8×8 k-mesh, 15×15×15 k-mesh for the density of states): 14 s on 16 vCPUs (AMD EPYC)."]}}